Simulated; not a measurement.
{"formula": "ZnV3O8", "space_group": "Cm", "property": "phonon spectrum", "method": {"name": "harmonic phonons by finite displacements in r²SCAN+U", "program": "Our DFT code for the forces and phonopy 4.13 for the interpolation, with our own scripts for the force constants and sums", "known_error": "In our tests of r²SCAN, 11 of 136 crystals with a measured structure had an imaginary mode, and in 7 crystals whose lowest mode was at 20i to 73i cm⁻¹, VASP's lay within 9 cm⁻¹ of it."}, "notes": ["The force constants are from frozen waves at 6 distinct wavevectors, on a superlattice that is at least 7 Å across.", "The LO–TO splitting is from Born charges and ε∞ found by perturbation theory in our DFT code with PBEsol+U, on the crystal as relaxed in PBEsol+U, with a U of 2.4 eV on V, so the longitudinal modes and the highest frequency are less sure than the rest.", "The optical frequencies at Γ are without the shift of the longitudinal modes.", "The zone's boundary is listed only where a wave doubles the cell.", "The dispersion's lines are in the reciprocal axes of the conventional cell, and run from Γ up to the wave that doubles the primitive cell. A point with * is interpolated, which is least sure for the lowest branches, and can make a real mode imaginary. At ζ = 0 the longitudinal modes have their shift for that direction. On a superlattice under 10 Å across, a low mode with * can be off by half or more, as one was in our test of HfVGe.", "A negative frequency is an imaginary one.", "Wavevectors q are in the reciprocal axes of the conventional cell.", "The remaining notes are on the crystal's structure and ground state.", "r²SCAN+U can choose the wrong magnetic order, or give one to a crystal that really has none.", "A U can give moments to a compound with one d electron that really has none, as it does the metal SrVO₃, and VO₂, whose ions really pair."], "caution": "Some of these results are doubtful; see the notes after them.", "structure": {"cell": {"a": 12.074, "b": 3.658, "c": 6.478, "beta": 106.25}, "sites": [["Zn", "2a", 0, 0, 0], ["V", "2a", 0.101, 0, 0.5708], ["V", "2a", 0.2969, 0, 0.0177], ["V", "2a", 0.4005, 0, 0.5886], ["O", "2a", 0.0706, 0, 0.312], ["O", "2a", 0.1527, 0, 0.9408], ["O", "2a", 0.2511, 0, 0.6509], ["O", "2a", 0.339, 0, 0.3082], ["O", "2a", 0.4421, 0, 0.922], ["O", "2a", 0.566, 0, 0.6085], ["O", "2a", 0.8179, 0, 0.0102], ["O", "2a", 0.9429, 0, 0.6265]], "relaxed_in": "r²SCAN+U (U = 1 eV on V)", "starting_structure": "a calculated one from the Alexandria database"}, "values": {"has_imaginary_modes": true, "most_imaginary_frequency_cm-1": -310, "most_imaginary_at": "Γ", "highest_frequency_cm-1": 1038, "optical_frequencies_at_gamma_cm-1": [-310, 124, 126, 131, 163, 194, 201, 211, 213, 232, 252, 263, 284, 294, 296, 303, 355, 366, 376, 413, 426, 446, 459, 468, 486, 507, 520, 604, 687, 712, 734, 868, 1000], "highest_longitudinal_frequency_at_gamma_cm-1": 1032, "frequencies_at_zone_boundary_cm-1": {"q = (0, 0, 1/2)": [-309, 62, 67, 72, 118, 130, 144, 156, 184, 209, 211, 226, 239, 264, 276, 287, 289, 298, 322, 350, 368, 422, 431, 433, 448, 471, 481, 487, 526, 543, 605, 686, 724, 782, 874, 1038], "q = (1, 0, 0)": [-309, 77, 91, 113, 118, 136, 183, 187, 191, 206, 213, 222, 244, 245, 254, 280, 283, 297, 315, 318, 343, 371, 419, 419, 450, 480, 486, 497, 509, 573, 604, 688, 727, 745, 899, 1002], "q = (1, 0, 1/2)": [-307, 43, 101, 107, 110, 132, 148, 187, 187, 210, 217, 235, 239, 252, 270, 273, 293, 313, 318, 335, 353, 400, 412, 419, 434, 479, 488, 491, 515, 577, 605, 677, 687, 768, 882, 1023], "q = (1/2, 1/2, 1/2)": [-38, 99, 124, 132, 140, 159, 173, 178, 215, 230, 240, 249, 276, 295, 328, 338, 341, 365, 367, 389, 392, 404, 411, 419, 456, 468, 483, 495, 528, 620, 676, 700, 744, 779, 886, 1006], "q = (1/2, 1/2, 0)": [90, 108, 114, 125, 142, 155, 173, 191, 206, 226, 230, 246, 267, 297, 315, 336, 352, 358, 370, 382, 391, 398, 407, 446, 460, 469, 484, 492, 508, 622, 675, 701, 743, 794, 883, 991]}, "dispersion_cm-1": {"(ζ, 0, 0)": {"ζ = 0": [-310, 0, 0, 0, 124, 130, 133, 163, 194, 206, 213, 232, 245, 253, 264, 284, 294, 296, 303, 355, 374, 397, 415, 426, 446, 468, 486, 502, 507, 567, 604, 687, 723, 745, 893, 1003], "ζ = 1/2*": [-310, 50, 50, 99, 123, 133, 148, 174, 190, 208, 212, 234, 238, 253, 261, 278, 287, 297, 308, 341, 357, 381, 416, 422, 450, 475, 486, 499, 511, 569, 604, 687, 725, 746, 896, 1003], "ζ = 1": [-309, 77, 91, 113, 118, 136, 183, 187, 191, 206, 213, 222, 244, 245, 254, 280, 283, 297, 315, 318, 343, 371, 419, 419, 450, 480, 486, 497, 509, 573, 604, 688, 727, 745, 899, 1002]}, "(0, ζ, 0)": {"ζ = 0": [-84, 0, 0, 0, 126, 131, 134, 163, 201, 204, 211, 230, 252, 255, 263, 284, 296, 303, 336, 355, 366, 376, 413, 439, 446, 459, 469, 507, 520, 599, 678, 712, 719, 734, 868, 1000], "ζ = 1/2*": [96, 104, 110, 131, 140, 163, 172, 189, 205, 225, 227, 247, 266, 299, 318, 340, 344, 355, 370, 386, 391, 399, 405, 444, 459, 472, 482, 491, 510, 622, 676, 700, 743, 794, 883, 991], "ζ = 1": [-309, 77, 91, 113, 118, 136, 183, 187, 191, 206, 213, 222, 244, 245, 254, 280, 283, 297, 315, 318, 343, 371, 419, 419, 450, 480, 486, 497, 509, 573, 604, 688, 727, 745, 899, 1002]}, "(0, 0, ζ)": {"ζ = 0": [-310, 0, 0, 0, 124, 128, 136, 165, 194, 210, 213, 232, 248, 260, 284, 294, 296, 302, 318, 358, 375, 405, 426, 435, 459, 468, 486, 486, 518, 525, 604, 687, 733, 803, 868, 1032], "ζ = 1/4*": [-309, 43, 44, 81, 109, 122, 137, 160, 189, 212, 212, 229, 248, 255, 280, 287, 296, 314, 315, 344, 376, 416, 424, 436, 454, 470, 482, 487, 522, 535, 604, 686, 730, 791, 872, 1035], "ζ = 1/2": [-309, 62, 67, 72, 118, 130, 144, 156, 184, 209, 211, 226, 239, 264, 276, 287, 289, 298, 322, 350, 368, 422, 431, 433, 448, 471, 481, 487, 526, 543, 605, 686, 724, 782, 874, 1038]}}, "density_of_states": {"bin_width_cm-1": 100, "percent_of_modes": [4, 17, 19, 18, 17, 5, 6, 7, 3, 1, 2], "percent_imaginary": 1.4}, "mean_frequency_cm-1": null, "zero_point_energy_meV_per_atom": null, "vibrational_entropy_J_per_K_mol_atoms": null, "isochoric_heat_capacity_J_per_K_mol_atoms": null}, "ground_state": {"method": "r²SCAN+U", "program": "our DFT code", "energy_above_hull_meV_per_atom": 62, "magnetic_order": "ferromagnetic", "kind_of_order_is_decided_in_this_method": false}, "notes_on_the_results": {"notes": ["There are imaginary modes at 5 of the 6 wavevectors that were calculated. The lowest calculated mode is 310i cm⁻¹ at Γ. It has 67% of its kinetic energy on V and 33% on O, and moves the atoms mostly along b. So the crystal, as calculated, would distort at 0 K.", "The sums over the modes don't count as values, since they need every mode to be real. With every imaginary mode, which is 1.4% of all, taken as a real one of the same size, the sums over the zone give a mean frequency of 383 cm⁻¹, a zero-point energy of 71.2 meV per atom, and at 298 K an entropy of 18.4 and a heat capacity of 18.6 J/(K·mol of atoms). The lowest gap in the spectrum runs from 803 to 868 cm⁻¹.", "The forces are those of its calculated ferromagnetic order at 0 K.", "The remaining notes are on the crystal's structure and ground state.", "The crystal lies 62 meV per atom above another structure of this formula, a measured one (COD 1525827) in space group Iba2.", "The magnetic order is undecided, since the lowest states are too close to rank with confidence."]}, "run_times": {"this_property": ["Our DFT code, r²SCAN+U single point, 193 runs (spin-polarised): from 33 s (12 atoms, 432 k-points) to 2.8 min (24 atoms, 216 k-points) on 16 vCPUs, summing to 4.4 h.", "Our DFT code, PBEsol+U single point, 5 runs (12 atoms, spin-polarised): from 8 s (36 k-points, light settings) to 36 s (288 k-points) on 4 vCPUs (AMD EPYC), summing to 80 s.", "Our DFT code, PBEsol+U search for the lowest filling of the orbitals, 2 runs (12 atoms, 16 k-points, spin-polarised, light settings): 9 to 25 s each on 4 vCPUs (AMD EPYC).", "Our DFT code, PBEsol+U relaxation (12 atoms, 128 k-points, spin-polarised, 7 steps): 21 s on 16 vCPUs (AMD EPYC).", "Our DFT code, PBEsol+U single point with band energies, 2 runs (12 atoms, 288 k-points, spin-polarised): 17 s (bands at 56 k-points) and 27 s (bands at 284 k-points) on 16 vCPUs (AMD EPYC).", "Our DFT code, PBEsol+U DFPT permittivity and Born charges with their ground state (12 atoms, 288 k-points, further k-points of its own for the field's response, spin-polarised): 1.8 min on 16 vCPUs (Intel Xeon).", "phonopy, phonon spectrum and thermal properties from given force constants (12 atoms): 6 s on 4 vCPUs (AMD EPYC).", "phonopy, phonon density of states from given force constants (12 atoms): 3 s on 4 vCPUs (AMD EPYC).", "phonopy, phonon dispersion from given force constants (12 atoms): 2 s on 4 vCPUs (AMD EPYC).", "Together these used 71 vCPU-hours."]}}